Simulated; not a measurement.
{"formula": "CaSnIrO6", "space_group": "P-31c", "property": "surface energy and band edges", "of": {"face": "(0 0 0 1)", "termination": "half a plane of Ca, with 3 O at 1.39 Å beneath it as cut"}, "method": {"name": "r²SCAN on a slab, with HSE06 for the band edges that are marked so", "program": "dft", "known_error": "Magnets with a gap are untested, and on ten faces of other crystals ionisation energies were on average 0.8 eV too low in r²SCAN and 0.4 eV off in HSE06, and up to 1.7 and 1.1 too low."}, "notes": ["The slab was started in the crystal's magnetic order, and no other was tried at the face.", "The band edges are the crystal's own, and leave out the face's states in the gap.", "The moments are sizes, for each element's outermost atoms, however deep those lie. Each is within a sphere whose radius is about 0.4 of its atom's shortest bond, so a change in that bond at the face changes the value by that alone.", "The cut leaves half of one plane on each side, and a face that ends in a whole plane can have very different values.", "The cut breaks 12.4 Ca–O (2.38 to 2.39 Å) bonds per nm², for the two new faces together.", "The slab's atoms weren't shaken in DFT, so any distortion that orders the orbitals at the face may have been missed. In our tests with a U on six faces whose ions have a choice of orbitals, shaking lowered two surface energies, by 12 and 23%.", "The slab is bare and stoichiometric. A learned potential (PET-OMat) chose its cut and starting positions, from which r²SCAN relaxed it, with its middle held. A reconstruction may have been missed.", "The values leave out spin–orbit coupling.", "The remaining notes are on the crystal's structure and ground state.", "The magnetic orders were compared without spin–orbit coupling, which is strong on Ir, and can change which is lowest.", "r²SCAN can choose the wrong magnetic order, or give one to a crystal that really has none."], "caution": "The crystal's structure or ground state is in some doubt; see the notes after the results.", "structure": {"cell": {"a": 5.291, "c": 9.866}, "sites": [["Ca", "2b", 0, 0, 0], ["Sn", "2c", "1/3", "2/3", 0.25], ["Ir", "2d", "2/3", "1/3", 0.25], ["O", "12i", 0.0196, 0.3752, 0.6412]], "relaxed_in": "r²SCAN", "starting_structure": "a calculated one from the Alexandria database", "slab": {"atoms": 108, "thickness_A": 29.6, "surface_cell": {"a": 5.3, "b": 9.16, "gamma": 90.0}}}, "values": {"surface_energy_J_per_m2": 0.83, "ionisation_energy_eV": 4.94, "electron_affinity_eV": 4.29, "ionisation_energy_hse06_eV": 5.89, "electron_affinity_hse06_eV": 4.06, "gap_at_face_eV": 0.46, "filled_surface_states_above_valence_top_eV": 0.19, "tensile_surface_stress_averaged_over_directions_N_per_m": -1.2, "outer_atoms_move_out_from_slab_middle_A": {"Ca": -0.53}, "moment_within_spheres_of_topmost_atoms_μB": {"Ir": 1.04}, "their_moment_within_spheres_in_the_crystal_μB": {"Ir": 1.1}}, "ground_state": {"method": "r²SCAN", "program": "dft", "energy_above_hull_meV_per_atom": 42, "magnetic_order": "antiferromagnetic", "kind_of_order_is_decided_in_this_method": false}, "notes_on_the_results": {"notes": ["The remaining notes are on the crystal's structure and ground state.", "The magnetic order is undecided, since the states that were compared may fill their orbitals differently.", "Without a U, the gap in r²SCAN of a compound with moments on an open d shell can be several times too narrow."]}, "run_times": {"this_property": ["The learned potential PET-OMat, first guess at the structure, which DFT may not use (36 atoms): 14 s on 4 vCPUs (Intel Xeon).", "The learned potential PET-OMat, screening and relaxations of candidate slabs, 4 runs: from 71 s (at most 96 atoms, 1 face) to 13 min (at most 200 atoms, 9 faces) on 16 vCPUs, summing to 18 min.", "r²SCAN relaxation in a fixed cell, 6 runs (spin-polarised, cell with vacuum): from 1.7 min (72 atoms, 15 k-points, 6 steps) to 3.8 min (108 atoms, 10 k-points, 7 steps) on 16 vCPUs (AMD EPYC), summing to 17 min.", "r²SCAN single point, 15 runs (spin-polarised): from 16 s (36 atoms, 72 k-points) to 31 min (108 atoms, 66 k-points, cell with vacuum) on 16 vCPUs, summing to 81 min.", "r²SCAN single point with band energies, 5 runs (spin-polarised): from 10 s (36 atoms, 16 k-points, bands at 1 k-point) to 12 min (108 atoms, 18 k-points, bands at 22 k-points, cell with vacuum) on 16 vCPUs, summing to 26 min.", "HSE06 single point with band energies (36 atoms, 16 k-points, bands at 3 k-points, spin-polarised): 2.3 min on 16 vCPUs (Intel Xeon).", "HSE06 single point, 3 runs (72 atoms, 8 k-points, spin-polarised, cell with vacuum): 13 to 17 min each on 16 vCPUs, summing to 45 min.", "Together these used 51 vCPU-hours.", "These runs were for 4 cuts of its faces together."]}}